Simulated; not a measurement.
{"formula": "C6H4N3Cl", "space_group": "P-1", "property": "refractive index and optical absorption", "method": {"name": "r²SCAN+rVV10 by independent particles, moved to HSE06's gap, without excitons, local fields, phonons or spin–orbit coupling", "program": "dft", "known_error": "In our tests on three crystals of molecules or rare-gas atoms the refractive index was 6 to 9% too high, partly because their relaxed cells are denser than the measured ones."}, "notes": ["Local fields, which are strong in a molecule or a molecular ion, would lower the index most along its bonds, and can halve the birefringence.", "The onsets rest on HSE06's gap, which is too narrow in such crystals, and leave out excitons, which lower a real edge and so take back much of that error, or reverse it. In our two tests, that gap lay 0.3 and 0.4 eV above the measured edge of absorption.", "Coordinates of k are in the reciprocal axes of the conventional cell.", "The remaining notes are on the crystal's structure and ground state.", "In a crystal of molecules, the gap in r²SCAN+rVV10 was typically 35 to 45% narrower than by G₀W₀ in our tests."], "values": {"refractive_index_at_long_wavelengths": 1.93, "electronic_permittivity": 3.72, "refractive_index_at_589_nm": 2.01, "refractive_index_at_589_nm_by_polarisation": {"nearly perpendicular to the ac plane": 1.58, "nearly perpendicular to the bc plane": 2.08, "at 7° from c": 2.3}, "birefringence_at_long_wavelengths": 0.607, "birefringence_at_589_nm": 0.714, "abbe_number": 15, "onset_of_direct_absorption_at_1_per_μm_eV": 3.72, "onset_above_band_gap_eV": 0.01, "onset_of_direct_absorption_at_10_per_μm_eV": 3.77, "direct_absorption_at_589_nm_per_μm": 0, "efficiency_of_an_ideal_solar_cell_0.5_μm_thick_by_direct_absorption_percent": 0.5}, "structure": {"cell": {"a": 6.315, "b": 6.939, "c": 7.907, "alpha": 63.94, "beta": 71.03, "gamma": 70.49}, "sites": [["C", "2i", 0.0924, 0.2063, 0.2582], ["C", "2i", 0.0934, 0.7073, 0.2718], ["C", "2i", 0.1149, 0.2597, 0.7712], ["C", "2i", 0.1718, 0.7249, 0.9813], ["C", "2i", 0.2012, 0.2138, 0.0763], ["C", "2i", 0.2666, 0.7285, 0.7934], ["H", "2i", 0.1218, 0.6943, 0.4046], ["H", "2i", 0.1933, 0.1754, 0.3589], ["H", "2i", 0.3842, 0.2001, 0.0176], ["H", "2i", 0.452, 0.6976, 0.745], ["N", "2i", 0.0663, 0.2471, 0.9569], ["N", "2i", 0.1396, 0.7638, 0.6754], ["N", "2i", 0.2686, 0.6981, 0.119], ["Cl", "2i", 0.3881, 0.2349, 0.6408]], "relaxed_in": "r²SCAN+rVV10", "starting_structure": "a measured one from the Crystallography Open Database"}, "ground_state": {"method": "r²SCAN+rVV10", "program": "dft", "energy_above_hull_meV_per_atom": 349, "magnetic_order": "none"}, "notes_on_the_results": {"notes": ["Every transition is moved up by 0.73 eV, which makes the least direct gap 3.72 eV, as in HSE06. That is also its band gap, to within 0.02 eV.", "The transition across r²SCAN+rVV10's least direct gap, at the zone-boundary point k = (0.5, 0.5, 0.5), is weak: its Kane energy 2|p|²/m is 0.94 eV, as a mean over polarisations. The first transition at that point whose mean Kane energy is 1 eV or more lies 1.41 eV higher. But absorption is strong just above that gap, so the transition across the least direct gap doesn't describe the edge.", "Some polarisation reaches 1 per μm at 3.72 eV, and at 4.04 eV all of them do, a spread of 0.33 eV. The first polarisation lies at 30° from c and the last at 46° from b, 80° apart.", "Up to 11 eV, the mean ε₂, smoothed by 0.1 eV, has 6 peaks, of which the lowest in energy and the most prominent are 3.2 at 4.0 eV, 9.7 at 5.1 eV, 2.8 at 6.3 eV and 2.1 at 9.5 eV.", "The remaining notes are on the crystal's structure and ground state.", "Another structure of this formula, in space group P2_1/c, made of separate C₆H₄N₃Cl molecules whose atoms are bonded differently, lies 42 meV per atom below the crystal."]}, "run_times": {"this_property": ["HSE06 single point with band energies (28 atoms, 36 k-points, bands at 7 k-points): 23 s on 16 vCPUs (AMD EPYC).", "r²SCAN+rVV10 single point with independent-particle optics (28 atoms, 64 k-points, 120 bands, k·p interpolation between the k-points): 17 s on 16 vCPUs (AMD EPYC).", "r²SCAN+rVV10 single point with independent-particle optics (28 atoms, 64 k-points, 1 k-point for the optics, 40 empty bands): 17 s on 16 vCPUs (AMD EPYC).", "Together these used 15 vCPU-minutes."]}}